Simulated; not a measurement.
{"formula": "PdCr2Ta4Se12", "space_group": "C2/m", "property": "electric field gradients and quadrupole couplings", "method": {"name": "r²SCAN+rVV10", "program": "dft", "known_error": "In our tests on 74 crystals, none a known magnet or with a U, 83 quadrupole couplings lay typically 10% from the measured ones, but small ones can be far off, and in four salts with nearly degenerate d orbitals Fe's Mössbauer splittings were mostly 1.6 to 3 times too large."}, "notes": ["The gradients are for atoms at rest. Vzz is the tensor's principal value of largest size. A coupling is the size of eQVzz/h, for the isotope's tabulated quadrupole moment Q (Stone, IAEA, INDC(NDS)-0833, 2021). A site's number counts its element's sites in the structure's order.", "Spin–orbit coupling is left out, which can move the gradients at and beside Ta. In our tests it moved some heavy elements' by next to nothing, and Bi's in Bi₂Se₃ by over half.", "The gradients are those of the magnetic state, whose order, uneven filling of the orbitals or slight distortion can give a site a gradient or an asymmetry that the structure's symmetry forbids. Where it makes a site's atoms differ, the largest is given. An NQR line leaves out the hyperfine field of that order, which would split it.", "The remaining notes are on the crystal's structure and ground state.", "Without a U, r²SCAN+rVV10 can turn an insulating sulfide or selenide with moments into a metal, as r²SCAN did GaV₄S₈ in our tests, though most such metals had no gap in HSE06 either.", "r²SCAN+rVV10 can give a metal moments that are too large, or that the real one lacks, and can choose the wrong order."], "caution": "Some of these results are doubtful; see the notes after them.", "values": {"sites": {"Pd": {"Vzz_1e21_V_per_m2": null}, "Cr": {"Vzz_1e21_V_per_m2": -0.94, "asymmetry": 0.09, "Vzz_axis": "at 12° to its shortest bond (to Se)", "isotope": "53Cr", "quadrupole_coupling_size_MHz": 3.41, "highest_NQR_line_MHz": 1.71}, "Ta1": {"Vzz_1e21_V_per_m2": -16.7, "asymmetry": 0.44, "isotope": "181Ta", "quadrupole_coupling_size_MHz": 1276, "highest_NQR_line_MHz": 268}, "Ta2": {"Vzz_1e21_V_per_m2": 18.9, "asymmetry": 0.78, "isotope": "181Ta", "quadrupole_coupling_size_MHz": 1447, "highest_NQR_line_MHz": 290}, "Se1": {"Vzz_1e21_V_per_m2": -2.9, "asymmetry": 0.04}, "Se2": {"Vzz_1e21_V_per_m2": 14.1, "asymmetry": 0.48}, "Se3": {"Vzz_1e21_V_per_m2": 14.2, "asymmetry": 0.16}, "Se4": {"Vzz_1e21_V_per_m2": -3.03, "asymmetry": 0.36}, "Se5": {"Vzz_1e21_V_per_m2": -5.61, "asymmetry": 0.98}, "Se6": {"Vzz_1e21_V_per_m2": -4.49, "asymmetry": 0.57}}}, "structure": {"cell": {"a": 13.456, "b": 3.484, "c": 18.76, "beta": 106.09}, "sites": [["Pd", "2a", 0, 0, 0], ["Cr", "4i", 0.0272, 0, 0.287], ["Ta", "4i", 0.3327, 0, 0.5779], ["Ta", "4i", 0.4875, 0, 0.8487], ["Se", "4i", 0.0246, 0, 0.4153], ["Se", "4i", 0.12, 0, 0.9224], ["Se", "4i", 0.1357, 0, 0.1174], ["Se", "4i", 0.314, 0, 0.4361], ["Se", "4i", 0.3402, 0, 0.7187], ["Se", "4i", 0.3967, 0, 0.2403]], "relaxed_in": "r²SCAN+rVV10", "starting_structure": "a calculated one from the Open Quantum Materials Database"}, "ground_state": {"method": "r²SCAN+rVV10", "program": "dft", "energy_above_hull_meV_per_atom": 61, "magnetic_order": "ferromagnetic", "kind_of_order_is_decided_in_this_method": false}, "notes_on_the_results": {"notes": ["In 10²¹ V/m², Vzz comes out as −1.8 (asymmetry 0.62) at Pd. That isn't given as a value, since it's what is left of large parts that cancel, on which our codes have disagreed.", "By Löwdin's projections, Cr's d orbitals hold 4.92 electrons, and dxy + dx²−y² − (dxz + dyz)/2 − dz² is −0.12, with z along the axis of Vzz. These counts move charge from anions to cations, so they compare only between sites with like neighbours, and to about 0.03 electron. A positive imbalance makes Vzz more positive, but uneven p orbitals, which aren't counted, often outweigh it.", "At Ta1, Ta2, Se1, Se2, Se3, Se4, Se5 and Se6, a coarser mesh of k-points may change the gradient by up to a quarter, or by 0.04 × 10²¹ V/m² where it is small.", "Where the asymmetry is near 1, Vzz's sign and axis say little.", "The remaining notes are on the crystal's structure and ground state.", "The magnetic order is undecided, since the lowest states are too close to rank with confidence."]}, "run_times": {"this_property": ["r²SCAN+rVV10 single point with electric field gradients, 2 runs (19 atoms, spin-polarised): 2.2 min (216 k-points) and 2.6 min (480 k-points) on 16 vCPUs.", "r²SCAN+rVV10 single point (19 atoms, 320 k-points, spin-polarised): 4.0 min on 16 vCPUs (Intel Xeon).", "Together these used 2.4 vCPU-hours."]}}